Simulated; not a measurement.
{"formula": "AgMn2InTe4", "space_group": "I-42m", "property": "vacancy", "of": {"defect": "Ag vacancy", "charge": 0}, "method": {"name": "r²SCAN+rVV10 supercell, relaxed in a fixed cell", "program": "dft", "known_error": "In 25 pure metals the vacancy's energy was 0.3 eV from the measured one on average and up to 1.1 eV off, and five vacancies other than O's in compounds with a gap were 0.2 to 1.1 eV too low; no alloy or metallic compound was checked, and of magnetic compounds only two oxides, whose O vacancies were 0.3 and 0.9 eV too high."}, "notes": ["It is in an antiferromagnetic supercell of 64 atoms that repeats every 12.8 Å.", "In the compound the chemical potential of Ag is at most its element's, and wherever it is lower, the vacancy costs less by as much.", "This functional tends to spread holes that may really be localised, with a distortion and a deep level, and no starting structure was made to localise a single one.", "Only the neutral defect was calculated, though in a crystal with a gap a charged one may cost less.", "The values leave out spin–orbit coupling.", "The remaining notes are on the crystal's structure and ground state.", "Without a U, the gap in r²SCAN+rVV10 of a compound with moments on an open d shell can be several times too narrow.", "With spin–orbit coupling a gap in r²SCAN+rVV10 is usually too narrow, so it needn't be nearer the real one than the gap without.", "r²SCAN+rVV10 can choose the wrong magnetic order, or give one to a crystal that really has none."], "values": {"formation_energy_with_its_atom_put_in_its_element_eV": 0.97, "the_same_with_no_atom_moved_eV": 1.18, "element_as": "fcc Ag (space group Fm-3m)", "change_of_net_moment_muB": null}, "structure": {"cell": {"a": 6.384, "c": 12.572}, "sites": [["Ag", "2a", 0, 0, 0], ["Mn", "4d", 0, 0.5, 0.25], ["In", "2b", 0, 0, 0.5], ["Te", "8i", 0.2485, 0.2485, 0.1302]], "relaxed_in": "r²SCAN+rVV10", "starting_structure": "a calculated one from the Materials Project"}, "ground_state": {"method": "r²SCAN+rVV10", "program": "dft", "energy_above_hull_meV_per_atom": 14, "magnetic_order": "antiferromagnetic"}, "notes_on_the_results": {"notes": ["Relaxing moves the nearest atoms: 4 Te by 0.22 Å inwards.", "It has no net moment in this cell, where both spins share an odd number of electrons equally, though a lone vacancy would have at least one unpaired. The crystal's gap in r²SCAN+rVV10 is 1.48 eV, and the vacancy leaves 1.0 holes in the valence band or near it. Electrons or holes crowd the band of so small a cell, and an estimate of that, 0.03 eV, has been taken off the energy.", "A learned potential (PET-OMat) gave DFT its first guess, and found no other low minimum by pushing the atoms around this vacancy."]}, "run_times": {"this_property": ["The learned potential PET-OMat, relaxations of a supercell with a vacancy (63 atoms, 1 defect position): 29 s on 16 vCPUs (AMD EPYC).", "r²SCAN+rVV10 relaxation in a fixed cell, 2 runs (4 k-points, spin-polarised): 48 s (64 atoms, 4 steps) and 93 s (63 atoms, 5 steps) on 16 vCPUs (AMD EPYC).", "r²SCAN+rVV10 single point, 3 runs (63 atoms, spin-polarised): from 32 s (4 k-points) to 80 s (16 k-points) on 16 vCPUs (AMD EPYC), summing to 2.5 min.", "r²SCAN+rVV10 single point (8 atoms, 32 k-points, spin-polarised): 13 s on 4 vCPUs (AMD EPYC).", "r²SCAN+rVV10 single point (8 atoms, 128 k-points, spin-polarised): 20 s on 4 vCPUs (AMD EPYC).", "Together these used 87 vCPU-minutes.", "Its runs, timed or not, include those on the perfect crystal, but not any shared ones behind its element's energy."]}}